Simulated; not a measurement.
{"formula": "K2Tl2CdF6", "space_group": "C2/m", "property": "band gap", "method": {"name": "HSE06, without phonons or spin–orbit coupling, but for the values that name the coupling", "program": "dft", "known_error": "In our tests on ten halides of Tl or Pb, HSE06 without spin–orbit coupling missed the measured gap by 0.3 eV on average, either way."}, "notes": ["HSE06's band edges were sought on its k-mesh, at points where the ground state's bands lie at or near their edges, and where its own levels pointed to a narrower gap. So a place that symmetry doesn't fix is usually taken from those bands, and is only rough.", "The change that spin–orbit coupling makes to the gap is from HSE06 made self-consistent with it.", "In our tests on five halides of Tl or Pb, HSE06's gap with the coupling was 0.4 to 1.0 eV narrower than the measured one.", "Coordinates of k are in the reciprocal axes of the conventional cell."], "values": {"band_gap_eV": 4.69, "gap_type": "indirect, but nearly direct", "valence_top_at": "zone-boundary point k = (0, 0, 0.5)", "conduction_bottom_at": "near k = (0.23, 1, −0.11)", "least_direct_gap_eV": 4.71, "least_direct_gap_at": "zone-boundary point k = (0, 0, 0.5)", "band_gap_with_spin_orbit_eV": 4.52, "gap_type_with_spin_orbit": "indirect", "least_direct_gap_with_spin_orbit_eV": 4.59}, "structure": {"cell": {"a": 6.607, "b": 10.9, "c": 6.489, "beta": 107.33}, "sites": [["K", "4g", 0, 0.3442, 0], ["Tl", "4h", 0, 0.1749, 0.5], ["Cd", "2a", 0, 0, 0], ["F", "4i", 0.1997, 0, 0.7687], ["F", "8j", 0.2002, 0.1502, 0.1929]], "relaxed_in": "r²SCAN", "starting_structure": "a calculated one from the Alexandria database"}, "ground_state": {"method": "r²SCAN", "program": "dft", "energy_above_hull_meV_per_atom": 46, "band_gap_eV": 4.01, "band_gap_with_spin_orbit_eV": 3.85, "magnetic_order": "none"}, "run_times": {"this_property": ["HSE06 single point with band energies, 2 runs (11 atoms, 3×3×3 k-mesh): 7 s (bands at 7 k-points) and 9 s (bands at 2 k-points) on 16 vCPUs.", "HSE06+SOC single point with band energies (11 atoms, 3×3×3 k-mesh, bands at 2 k-points): 35 s on 16 vCPUs (AMD EPYC).", "Together these used 14 vCPU-minutes."]}}